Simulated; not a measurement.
{"formula": "MnPt3Ga", "space_group": "C2/c", "property": "altermagnetism and spin splitting", "method": {"name": "r²SCAN", "program": "dft", "known_error": "Its classing of a given order agreed with a second analysis for all 137 antiferromagnets in our tests, so it is as sure as the calculated order and structure."}, "notes": ["The values leave out spin–orbit coupling.", "The remaining notes are on the crystal's structure and ground state.", "A non-collinear magnetic order, of which none was calculated, may be lower.", "r²SCAN can give a metal moments that are too large, or that the real one lacks, and can choose the wrong order."], "caution": "The crystal's structure or ground state is in some doubt; see the notes after the results.", "structure": {"cell": {"a": 4.52, "b": 14.922, "c": 4.524, "beta": 102.95}, "sites": [["Mn", "4e", 0, 0.1487, 0.25], ["Pt", "4e", 0, 0.5601, 0.25], ["Pt", "4e", 0, 0.7502, 0.25], ["Pt", "4e", 0, 0.941, 0.25], ["Ga", "4e", 0, 0.3539, 0.25]], "relaxed_in": "r²SCAN", "starting_structure": "a calculated one from the Alexandria database"}, "values": {"is_altermagnet": false, "largest_spin_moment_within_a_sphere_μB": 3.93}, "ground_state": {"method": "r²SCAN", "program": "dft", "energy_above_hull_meV_per_atom": 69, "magnetic_order": "antiferromagnetic"}, "notes_on_the_results": {"notes": ["In the calculated order, spins are parallel out to 4.13 Å, and opposed in all of the Mn–Mn pairs at 4.52 Å and in all at 4.65 Å. The real crystal's pattern can be another.", "It isn't an altermagnet, since a translation takes one spin's atoms to the other's, which makes the two spins' bands the same at every k-point. None of the orders that were searched is one.", "The remaining notes are on the crystal's structure and ground state.", "In its magnetic order, a distortion strains the crystal by up to 0.5% and shifts atoms by up to 0.01 Å, which is averaged out in the structure that is given."]}}